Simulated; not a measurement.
{"formula": "Ti5VC4", "space_group": "C2/m", "property": "electric field gradients and quadrupole couplings", "method": {"name": "r²SCAN", "program": "our DFT code", "known_error": "In our tests on 74 crystals, 83 quadrupole couplings of various elements lay typically 10% from the measured ones, and within 25% four times in five, though small ones can be far off."}, "notes": ["The gradients are for atoms at rest. Vzz is the tensor's principal value of largest size. A coupling is the size of eQVzz/h, for the isotope's tabulated quadrupole moment Q (Stone, IAEA, INDC(NDS)-0833, 2021). A site's number counts its element's sites in the structure's order."], "values": {"sites": {"Ti1": {"Vzz_1e21_V_per_m2": 6.46, "asymmetry": 0.29, "isotope": "49Ti", "quadrupole_coupling_size_MHz": 38.6, "highest_NQR_line_MHz": 8.19}, "Ti2": {"Vzz_1e21_V_per_m2": -4.58, "asymmetry": 0.04, "isotope": "49Ti", "quadrupole_coupling_size_MHz": 27.4, "highest_NQR_line_MHz": 5.87}, "Ti3": {"Vzz_1e21_V_per_m2": 1.91, "asymmetry": 0.22, "isotope": "49Ti", "quadrupole_coupling_size_MHz": 11.4, "highest_NQR_line_MHz": 2.44}, "V": {"Vzz_1e21_V_per_m2": -3.22, "asymmetry": 0.0, "Vzz_axis": "towards a neighbouring C", "isotope": "51V", "quadrupole_coupling_size_MHz": 4.05, "highest_NQR_line_MHz": 0.869}, "C1": {"Vzz_1e21_V_per_m2": 0.83, "asymmetry": 0.54}, "C2": {"Vzz_1e21_V_per_m2": -0.92, "asymmetry": 0.01}}}, "structure": {"cell": {"a": 13.105, "b": 3.054, "c": 6.039, "beta": 104.45}, "sites": [["Ti", "2a", 0, 0, 0], ["Ti", "4i", 0.3357, 0, 0.6484], ["Ti", "4i", 0.3376, 0, 0.1776], ["V", "2c", 0, 0, 0.5], ["C", "4i", 0.1684, 0, 0.5933], ["C", "4i", 0.4987, 0, 0.2515]], "relaxed_in": "r²SCAN", "starting_structure": "a calculated one from the Alexandria database"}, "ground_state": {"method": "r²SCAN", "program": "our DFT code", "energy_above_hull_meV_per_atom": 109, "magnetic_order": "none"}, "repeats": [{"of": "a calculation of field gradients", "report": ["Electric field gradients at V, by VASP in r²SCAN, for the crystal at rest. Vzz is the tensor's principal value of largest size, in 10²¹ V/m², and η its asymmetry. C_Q is the size of eQVzz/h, for ⁵¹V, which has spin 7/2 and Q = −52 mb. Every atom is held where it was in our DFT code's calculation of the field gradients.", "V: Vzz = −3.02 towards a neighbouring C and η = 0.03, so ⁵¹V has C_Q = 3.80 MHz and its highest NQR line at 0.815 MHz.", "Vzz at other sites: Ti1 +6.45, Ti2 −4.57, Ti3 +1.92, C1 +0.85, C2 −0.95.", "In our tests in r²SCAN, gradients of over 10²¹ V/m² differed between the two codes by 2.5% in the median, and by 14% or more at one site in ten.", "The number of sites follows from the structure, which the repeat holds, so it isn't checked."]}], "notes_on_the_results": {"notes": ["By Löwdin's projections, V's d orbitals hold 3.75 electrons, and dxy + dx²−y² − (dxz + dyz)/2 − dz² is −0.21, with z along the axis of Vzz. These counts move charge from anions to cations, so they compare only between sites with like neighbours, and to about 0.03 electron. A positive imbalance makes Vzz more positive, but uneven p orbitals, which aren't counted, often outweigh it.", "At Ti1, Ti2, Ti3, C1 and C2, a coarser mesh of k-points may change the gradient by up to a quarter, or by 0.04 × 10²¹ V/m² where it is small."]}, "run_times": {"this_property": ["Our DFT code, r²SCAN single point with electric field gradients, 2 runs (10 atoms): 24 s (1,617 k-points) and 38 s (3,402 k-points) on 16 vCPUs (AMD EPYC).", "Our DFT code, r²SCAN single point (10 atoms, 768 k-points): 16 s on 16 vCPUs (AMD EPYC).", "Together these used 21 vCPU-minutes."]}}